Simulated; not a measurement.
{"formula": "C9H6Cu3O9", "space_group": "P2_1/m", "property": "relaxed structure and formation energy", "method": {"name": "r²SCAN+rVV10", "program": "dft", "known_error": "On molecular and organic crystals with hydrogen in our tests, none with a Hubbard U, it put 14 formation energies 0.1 eV per atom below their measured enthalpies, and made volumes 5% too small, on average. Its competing phases and elements may have used any of our builds. Put on one zero, their energies agreed within 0.13 meV per atom in nine of ten, but about one magnetic run in fifty ended in another state."}, "notes": ["The hull is built from a list of measured and predicted phases of these elements, in the same method. Most of those were relaxed by a learned potential and then loosely by DFT, which in a few left the potential's cell as it was.", "In our tests the cohesive energies of 22 transition metals missed by 0.4 eV per atom on average, and a compound carries its elements' errors in proportion.", "The formation energy leaves out zero-point energy, which matters with so much hydrogen.", "An organic compound can lie far above the hull and still keep, since its bonds change only over high barriers.", "The groups are judged by their atoms' distances, and leave out bonds to metals.", "A label such as Cu1 counts that element's sites, in the structure's order.", "The formation energy is relative to fcc Cu, H₂ molecules, graphite and O₂ molecules.", "Our list of phases has no other structure of this formula, so none was compared.", "r²SCAN binds monovalent Cu in oxides too weakly against divalent Cu and the metal, by about 0.1 eV for each Cu atom in our test against measurement. So it makes Cu₂O unstable against CuO and Cu, though the real one is stable.", "Without a U, the gap in r²SCAN+rVV10 of a compound with moments on an open d shell can be several times too narrow.", "r²SCAN+rVV10 can choose the wrong magnetic order, or give one to a crystal that really has none."], "caution": "Some of these results are doubtful; see the notes after them.", "structure": {"cell": {"a": 3.539, "b": 14.009, "c": 10.792, "beta": 96.25}, "sites": [["Cu", "2a", 0, 0, 0], ["Cu", "4f", 0.4307, 0.1304, 0.2255], ["H", "2e", 0.3064, 0.25, 0.0618], ["H", "2e", 0.6587, 0.25, 0.8643], ["H", "4f", 0.1309, 0.6536, 0.9242], ["H", "4f", 0.1501, 0.0968, 0.5452], ["C", "2e", 0.118, 0.25, 0.5342], ["C", "2e", 0.5068, 0.25, 0.7717], ["C", "2e", 0.882, 0.25, 0.4107], ["C", "4f", 0.223, 0.1637, 0.5922], ["C", "4f", 0.4183, 0.1637, 0.7115], ["C", "4f", 0.4599, 0.572, 0.226], ["O", "2e", 0.4833, 0.25, 0.1365], ["O", "4f", -0.0161, 0.0981, 0.118], ["O", "4f", 0.2087, 0.6692, 0.6354], ["O", "4f", 0.3648, 0.5764, 0.1086], ["O", "4f", 0.4622, 0.0012, 0.293]], "relaxed_in": "r²SCAN+rVV10", "before_relaxation": {"source": "a measured one from the Crystallography Open Database", "space_group": "P2_1/m", "cell": {"a": 3.61, "b": 14.11, "c": 10.915, "beta": 97.06}, "sites": [["Cu", "2a", 0, 0, 0], ["Cu", "4f", 0.4591, 0.13, 0.2237], ["H", "2e", 0.3301, 0.25, 0.0708], ["H", "2e", 0.6201, 0.25, 0.8533], ["H", "4f", 0.0873, 0.6507, 0.9237], ["H", "4f", 0.1619, 0.1071, 0.5543], ["C", "2e", 0.1199, 0.25, 0.5361], ["C", "2e", 0.5015, 0.25, 0.7727], ["C", "2e", 0.8953, 0.25, 0.4117], ["C", "4f", 0.222, 0.1642, 0.5946], ["C", "4f", 0.4133, 0.1643, 0.7129], ["C", "4f", 0.4745, 0.5724, 0.2232], ["O", "2e", 0.5038, 0.25, 0.1393], ["O", "4f", 0.0155, 0.0995, 0.1144], ["O", "4f", 0.1896, 0.6702, 0.6355], ["O", "4f", 0.3654, 0.577, 0.1082], ["O", "4f", 0.4998, 0.0009, 0.2876]]}}, "values": {"formation_energy_eV_per_atom": -0.657, "energy_above_hull_meV_per_atom": 160, "cohesive_energy_eV_per_atom": 5.15, "band_gap_eV": 1.6, "gap_is_direct": false, "least_direct_gap_eV": 1.68, "density_g_per_cm3": 2.8, "volume_Å3_per_atom": 9.85, "magnetic_order": "ferromagnetic", "kind_of_order_is_decided_in_this_method": false, "net_moment_μB_per_formula_unit": 1.0, "covalent_groups_of_non_metals_per_formula_unit": {"OH": 3, "C9H3O6": 1}, "dimensions_of_bonding": 3, "is_polar": false, "nearest_neighbours_Å": {"H–O": 0.96, "H–C": 1.08, "C–O": 1.25, "C–C": 1.39, "Cu–O": 1.88}, "neighbours": {"Cu1": "4 O (2 at 1.88 and 2 at 1.96 Å) [CuO₄ square, angles 87 to 93°]", "Cu2": "5 O (4 at 1.91 to 1.95 and 1 at 2.42 Å) [1 more O at 2.90 Å]", "H1": "1 O at 0.96 Å", "H2 and H4": "1 C at 1.08 Å", "H3": "1 O at 0.97 Å, facing 1 O at 2.08 Å (O–H···O 129°)", "C1 and C5": "3 C at 1.39 to 1.49 Å", "C2 and C4": "1 H at 1.08 Å and 2 C at 1.39 Å (C–C–C 120 to 121°)", "C3 and C6": "2 O at 1.25 to 1.28 Å (127° apart) and 1 C at 1.49 Å", "O1": "1 H at 0.96 Å and 2 Cu at 1.95 Å (Cu–O–Cu 118°)", "O2": "1 H at 0.97 Å and 3 Cu (1 at 1.88, 1 at 1.91 and 1 at 2.42 Å, the nearest two 120° apart)", "O3, O4 and O5": "1 C at 1.25 to 1.28 Å and 1 Cu at 1.94 to 1.96 Å (C–O–Cu 123 to 132°)"}, "shortest_distances_of_other_pairs_Å": {"Cu–Cu": 3.28}, "lowest_mixture_of_other_formulas": [{"formula": "CO2", "space_group": "Pa-3", "share_of_atoms": 0.333, "formation_energy_eV_per_atom": -1.384, "structure_is_from": "the Materials Project"}, {"formula": "H2O", "space_group": "R-3", "share_of_atoms": 0.333, "formation_energy_eV_per_atom": -1.067, "structure_is_from": "the Materials Project"}, {"formula": "C", "share_of_atoms": 0.222}, {"formula": "Cu", "share_of_atoms": 0.111}], "energy_above_that_mixture_meV_per_atom": 160}, "measured": ["Measured at an unlisted temperature: a = 3.610 Å, b = 14.110 Å, c = 10.915 Å and β = 97.06° (Wei and Han, Acta Crystallographica E, 2005; COD 2206821). The relaxed volume is 3.6% smaller. In the measured cell, the relaxed fractional coordinates put every atom within 0.18 Å of its measured place."], "notes_on_the_results": {"notes": ["DFT reaches this structure both by itself and after a learned potential has taken the relaxation's first steps. No distortion of lower symmetry was looked for, except any that an order of spins or orbitals brings, so the crystal may be unstable against one.", "The formula unit of a net moment is C3H2CuO3.", "Another state ties with parallel spins, which are shown by convention.", "Through its 4 O, Cu1 shares corners with 4 Cu (Cu–O–Cu 120 to 123°). Through its 5 O, Cu2 shares corners with 5 Cu (Cu–O–Cu 109 to 123°). That count leaves out C.", "The strongest bonds, judged by their lengths, form a three-dimensional network, which would be layers without the Cu–O bonds of 2.42 Å or more.", "The magnetic order is undecided, since the lowest states are too close to rank with confidence.", "The band gap runs from the top of the valence bands at the zone-boundary point k = (0.5, 0, −0.5) in the majority spin to the bottom of the conduction bands at the zone-boundary point k = (0.5, 0, −0.5) in the other. The least direct gap within one spin lies at Γ. Here k is in the reciprocal axes of the conventional cell."]}, "run_times": {"relaxation_and_ground_state": ["The learned potential PET-MAD, first guess at the structure, which DFT may not use (54 atoms): 20 s on 4 vCPUs (Intel Xeon).", "r²SCAN+rVV10 single point, 36 runs: from 8 s (54 atoms, 12 k-points, light settings) to 2.0 min (54 atoms, 108 k-points, spin-polarised) on 16 vCPUs, summing to 12 min.", "r²SCAN+rVV10 relaxation, 2 runs (54 atoms, spin-polarised): 31 s (12 k-points, 7 steps) and 60 s (16 k-points, 10 steps) on 16 vCPUs (AMD EPYC).", "r²SCAN+rVV10 single point with band energies, 2 runs (54 atoms, 108 k-points, spin-polarised): 49 s (bands at 10 k-points) and 55 s (bands at 42 k-points) on 16 vCPUs (AMD EPYC).", "Together these used 4.1 vCPU-hours."]}}